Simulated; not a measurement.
{"series": "Binding of L, with a charge of −2, to give Fe(III) with 1 × L, at a net charge of +1", "what_changes": "the ligand L", "about": "These values are gathered from the members' own records, and the series may have further members that aren't given here. A pair of members is compared in the methods that have both. The methods disagree on it if two put it in opposite orders, each by more than any stated margin, and it's otherwise too close to tell if one is within that margin. Signs are counted likewise. A percentage is null where the mean size is within the margin. Agreement between methods doesn't show that they're right.", "quantities": [{"quantity": "log₁₀ K of binding, with 12 outer waters", "methods_and_checks": ["Single points in def2-TZVPD and SMD water, with any CCSD(T) in a local approximation (DLPNO) and near its basis limit, on B3LYP-D4's structures and vibrations of the lowest forms that a learned potential proposed, at 25 °C. Any CCSD(T) has ωB97M-V's outer waters. All methods share their arrangements, which scatter by about 6 kJ/mol a solute, so small differences between members may be chance. Against 553 binding constants that were measured, or follow from measured constants, ωB97M-V's values with 12 outer waters were 2.5 powers of ten off on average (50% of their mean size), with a mean error of +1.8. The other methods' average misses were: PBE0-D3(BJ) 3.3, r²SCAN-D4 2.9, CCSD(T) 2.5 (on 131). Between like-charged cases that differ only in the ion or the ligand, the 2741 changes were off by 67% of their measured mean size, and 92% of the 1754 of a power of ten or more had the right sign. Within one oxidation state, the 2708 changes were off by 67% of their measured mean size, and 92% of the 1736 of a power of ten or more had the right sign. The check of ωB97M-V, whose marks were 2 powers of ten, 50% and 85%, was missed."], "members": [{"member": "1-hydroxyethane-1,1-diphosphonate, as C₂H₆O₇P₂²⁻", "note": "[Fe(H₂O)₆]³⁺ + C₂H₆O₇P₂²⁻ ⇌ [Fe(C₂H₆O₇P₂)(H₂O)₅]⁺ + H₂O.", "ωB97M-V": 7.2, "PBE0-D3(BJ)": 9.5, "r²SCAN-D4": 8.3}, {"member": "L-aspartate, as C₄H₅NO₄²⁻", "note": "[Fe(H₂O)₆]³⁺ + C₄H₅NO₄²⁻ ⇌ [Fe(C₄H₅NO₄)(H₂O)₃]⁺ + 3 H₂O.", "ωB97M-V": 14.6, "PBE0-D3(BJ)": 17.3, "r²SCAN-D4": 15.8}, {"member": "L-cysteinate, as C₃H₅NO₂S²⁻", "note": "[Fe(H₂O)₆]³⁺ + C₃H₅NO₂S²⁻ ⇌ [Fe(C₃H₅NO₂S)(H₂O)₃]⁺ + 3 H₂O.", "ωB97M-V": 16.4, "PBE0-D3(BJ)": 19.7, "r²SCAN-D4": 18.8}, {"member": "L-glutamate, as C₅H₇NO₄²⁻", "note": "[Fe(H₂O)₆]³⁺ + C₅H₇NO₄²⁻ ⇌ [Fe(C₅H₈NO₄)(OH)(H₂O)₃]⁺ + 2 H₂O.", "ωB97M-V": 12.3, "PBE0-D3(BJ)": 14.9, "r²SCAN-D4": 14.0}, {"member": "L-malate, as C₄H₄O₅²⁻", "note": "[Fe(H₂O)₆]³⁺ + C₄H₄O₅²⁻ ⇌ [Fe(C₄H₄O₅)(H₂O)₄]⁺ + 2 H₂O.", "ωB97M-V": 10.9, "PBE0-D3(BJ)": 12.8, "r²SCAN-D4": 13.7}, {"member": "L-tartrate, as C₄H₄O₆²⁻", "note": "[Fe(H₂O)₆]³⁺ + C₄H₄O₆²⁻ ⇌ [Fe(C₄H₄O₆)(H₂O)₄]⁺ + 2 H₂O.", "ωB97M-V": 7.9, "PBE0-D3(BJ)": 9.9, "r²SCAN-D4": 10.3}, {"member": "carbonate, as CO₃²⁻", "note": "[Fe(H₂O)₆]³⁺ + CO₃²⁻ ⇌ [Fe(HCO₃)(OH)(H₂O)₄]⁺ + H₂O.", "ωB97M-V": 11.4, "PBE0-D3(BJ)": 12.4, "r²SCAN-D4": 12.5}, {"member": "catecholate, as C₆H₄O₂²⁻", "note": "[Fe(H₂O)₆]³⁺ + C₆H₄O₂²⁻ ⇌ [Fe(C₆H₄O₂)(H₂O)₄]⁺ + 2 H₂O. For a cluster of [Fe(C₆H₄O₂)(H₂O)₄]⁺: Its C₆H₄O₂ has a spin population of 0.8 in ωB97M-V, and so is largely a radical. The centre's oxidation state is only formal. Its record lists a doubt.", "ωB97M-V": 22.7, "PBE0-D3(BJ)": 24.5, "r²SCAN-D4": 24.4}, {"member": "dipicolinate, as C₇H₃NO₄²⁻", "note": "[Fe(H₂O)₆]³⁺ + C₇H₃NO₄²⁻ ⇌ [Fe(C₇H₃NO₄)(H₂O)₃]⁺ + 3 H₂O. Its record lists a doubt.", "ωB97M-V": 15.2, "PBE0-D3(BJ)": 19.2, "r²SCAN-D4": 18.1}, {"member": "iminodiacetate, as C₄H₅NO₄²⁻", "note": "[Fe(H₂O)₆]³⁺ + C₄H₅NO₄²⁻ ⇌ [Fe(C₄H₅NO₄)(H₂O)₃]⁺ + 3 H₂O. Its record lists a doubt.", "ωB97M-V": 18.5, "PBE0-D3(BJ)": 20.7, "r²SCAN-D4": 20.1}, {"member": "maleate, as C₄H₂O₄²⁻", "note": "[Fe(H₂O)₆]³⁺ + C₄H₂O₄²⁻ ⇌ [Fe(C₄H₂O₄)(H₂O)₄]⁺ + 2 H₂O.", "ωB97M-V": 7.9, "PBE0-D3(BJ)": 9.8, "r²SCAN-D4": 9.2}, {"member": "malonate, as C₃H₂O₄²⁻", "note": "[Fe(H₂O)₆]³⁺ + C₃H₂O₄²⁻ ⇌ [Fe(C₃H₂O₄)(H₂O)₄]⁺ + 2 H₂O.", "ωB97M-V": 12.4, "PBE0-D3(BJ)": 14.0, "r²SCAN-D4": 13.7}, {"member": "oxalate, as C₂O₄²⁻", "note": "[Fe(H₂O)₆]³⁺ + C₂O₄²⁻ ⇌ [Fe(C₂O₄)(H₂O)₄]⁺ + 2 H₂O.", "ωB97M-V": 10.0, "PBE0-D3(BJ)": 11.2, "r²SCAN-D4": 11.6}, {"member": "phthalate, as C₈H₄O₄²⁻", "note": "[Fe(H₂O)₆]³⁺ + C₈H₄O₄²⁻ ⇌ [Fe(C₈H₄O₄)(H₂O)₄]⁺ + 2 H₂O.", "ωB97M-V": 7.6, "PBE0-D3(BJ)": 8.4, "r²SCAN-D4": 8.6}, {"member": "pyrophosphate, as H₂P₂O₇²⁻", "note": "[Fe(H₂O)₆]³⁺ + H₂P₂O₇²⁻ ⇌ [Fe(H₂P₂O₇)(H₂O)₄]⁺ + 2 H₂O.", "ωB97M-V": 6.3, "PBE0-D3(BJ)": 7.8, "r²SCAN-D4": 6.7}, {"member": "salicylate, as C₇H₄O₃²⁻", "note": "[Fe(H₂O)₆]³⁺ + C₇H₄O₃²⁻ ⇌ [Fe(C₇H₄O₃)(H₂O)₄]⁺ + 2 H₂O.", "ωB97M-V": 18.0, "PBE0-D3(BJ)": 19.0, "r²SCAN-D4": 19.1}, {"member": "succinate, as C₄H₄O₄²⁻", "note": "[Fe(H₂O)₆]³⁺ + C₄H₄O₄²⁻ ⇌ [Fe(C₄H₅O₄)(OH)(H₂O)₄]⁺ + H₂O.", "ωB97M-V": 5.4, "PBE0-D3(BJ)": 6.5, "r²SCAN-D4": 6.0}, {"member": "sulfite, as SO₃²⁻", "note": "[Fe(H₂O)₆]³⁺ + SO₃²⁻ ⇌ [Fe(SO₃)(H₂O)₅]⁺ + H₂O.", "ωB97M-V": 10.5, "PBE0-D3(BJ)": 11.6, "r²SCAN-D4": 11.6}, {"member": "thioglycolate, as C₂H₂O₂S²⁻", "note": "[Fe(H₂O)₆]³⁺ + C₂H₂O₂S²⁻ ⇌ [Fe(C₂H₂O₂S)(H₂O)₄]⁺ + 2 H₂O.", "ωB97M-V": 16.9, "PBE0-D3(BJ)": 18.6, "r²SCAN-D4": 18.7}, {"member": "thiosulfate, as S₂O₃²⁻", "note": "[Fe(H₂O)₆]³⁺ + S₂O₃²⁻ ⇌ [Fe(S₂O₃)(H₂O)₅]⁺ + H₂O.", "ωB97M-V": 2.1, "PBE0-D3(BJ)": 5.5, "r²SCAN-D4": 6.5}], "agreement": {"margin": 0.5, "all methods": {"on_each_member's_sign": {"agree": 20, "disagree": 0}, "on_each_pair's_order": {"agree": 169, "disagree": 2, "too_close_to_tell": 19}}, "PBE0-D3(BJ) against ωB97M-V": {"on_each_member's_sign": {"agree": 20, "disagree": 0}, "on_each_pair's_order": {"agree": 173, "disagree": 2, "too_close_to_tell": 15}, "mean_difference": 1.96, "mean_absolute_difference_as_percent_of_the_mean_size": 16.7, "mean_absolute_difference_in_changes_between_members_as_percent_of_their_mean_size": 16.7}, "r²SCAN-D4 against ωB97M-V": {"on_each_member's_sign": {"agree": 20, "disagree": 0}, "on_each_pair's_order": {"agree": 174, "disagree": 0, "too_close_to_tell": 16}, "mean_difference": 1.68, "mean_absolute_difference_as_percent_of_the_mean_size": 14.3, "mean_absolute_difference_in_changes_between_members_as_percent_of_their_mean_size": 16.4}}}, {"quantity": "log₁₀ K of binding, with no outer waters", "methods_and_checks": ["Single points in def2-TZVPD and SMD water, with any CCSD(T) in a local approximation (DLPNO) and near its basis limit, on B3LYP-D4's structures and vibrations of the lowest forms that a learned potential proposed, at 25 °C. Each species' form was chosen by ωB97M-V, allowing for outer waters, and so needn't be its lowest without them, or in another method. Against 553 binding constants that were measured, or follow from measured constants, ωB97M-V's values with no outer waters were 9.3 powers of ten off on average (185% of their mean size), with a mean error of +9.3. The other methods' average misses were: PBE0-D3(BJ) 10.0, r²SCAN-D4 10.1, LC-ωPBE-D3(BJ) 10.4, CCSD(T) 9.1 (on 188). Between like-charged cases that differ only in the ion or the ligand, the 2741 changes were off by 121% of their measured mean size, and 93% of the 1754 of a power of ten or more had the right sign. Within one oxidation state, the 2708 changes were off by 120% of their measured mean size, and 93% of the 1736 of a power of ten or more had the right sign. The check of ωB97M-V, whose marks were 2 powers of ten, 50% and 85%, was missed."], "members": [{"member": "1-hydroxyethane-1,1-diphosphonate, as C₂H₆O₇P₂²⁻", "note": "[Fe(H₂O)₆]³⁺ + C₂H₆O₇P₂²⁻ ⇌ [Fe(C₂H₇O₇P₂)(OH)(H₂O)₄]⁺ + H₂O.", "ωB97M-V": 23.1, "PBE0-D3(BJ)": 25.8, "r²SCAN-D4": 26.3, "LC-ωPBE-D3(BJ)": 24.7}, {"member": "L-aspartate, as C₄H₅NO₄²⁻", "note": "[Fe(H₂O)₆]³⁺ + C₄H₅NO₄²⁻ ⇌ [Fe(C₄H₅NO₄)(H₂O)₃]⁺ + 3 H₂O.", "ωB97M-V": 34.9, "PBE0-D3(BJ)": 36.8, "r²SCAN-D4": 36.9, "LC-ωPBE-D3(BJ)": 37.6}, {"member": "L-cysteinate, as C₃H₅NO₂S²⁻", "note": "[Fe(H₂O)₆]³⁺ + C₃H₅NO₂S²⁻ ⇌ [Fe(C₃H₅NO₂S)(H₂O)₃]⁺ + 3 H₂O.", "ωB97M-V": 44.6, "PBE0-D3(BJ)": 48.4, "r²SCAN-D4": 48.7, "LC-ωPBE-D3(BJ)": 49.6}, {"member": "L-glutamate, as C₅H₇NO₄²⁻", "note": "[Fe(H₂O)₆]³⁺ + C₅H₇NO₄²⁻ ⇌ [Fe(C₅H₈NO₄)(OH)(H₂O)₃]⁺ + 2 H₂O.", "ωB97M-V": 33.8, "PBE0-D3(BJ)": 35.6, "r²SCAN-D4": 35.9, "LC-ωPBE-D3(BJ)": 36.0}, {"member": "L-malate, as C₄H₄O₅²⁻", "note": "[Fe(H₂O)₆]³⁺ + C₄H₄O₅²⁻ ⇌ [Fe(C₄H₄O₅)(H₂O)₄]⁺ + 2 H₂O.", "ωB97M-V": 28.2, "PBE0-D3(BJ)": 29.1, "r²SCAN-D4": 31.2, "LC-ωPBE-D3(BJ)": 29.2}, {"member": "L-tartrate, as C₄H₄O₆²⁻", "note": "[Fe(H₂O)₆]³⁺ + C₄H₄O₆²⁻ ⇌ [Fe(C₄H₄O₆)(H₂O)₄]⁺ + 2 H₂O.", "ωB97M-V": 23.3, "PBE0-D3(BJ)": 24.6, "r²SCAN-D4": 26.2, "LC-ωPBE-D3(BJ)": 24.2}, {"member": "carbonate, as CO₃²⁻", "note": "[Fe(H₂O)₆]³⁺ + CO₃²⁻ ⇌ [Fe(HCO₃)(OH)(H₂O)₄]⁺ + H₂O.", "ωB97M-V": 33.6, "PBE0-D3(BJ)": 34.6, "r²SCAN-D4": 36.8, "LC-ωPBE-D3(BJ)": 33.7}, {"member": "catecholate, as C₆H₄O₂²⁻", "note": "[Fe(H₂O)₆]³⁺ + C₆H₄O₂²⁻ ⇌ [Fe(C₆H₄O₂)(H₂O)₄]⁺ + 2 H₂O. For [Fe(C₆H₄O₂)(H₂O)₄]⁺: Its C₆H₄O₂ has a spin population of 1.0 in ωB97M-V, and so is largely a radical. The centre's oxidation state is only formal. Its record lists a doubt.", "ωB97M-V": 52.9, "PBE0-D3(BJ)": 52.5, "r²SCAN-D4": 51.8, "LC-ωPBE-D3(BJ)": 55.9}, {"member": "dipicolinate, as C₇H₃NO₄²⁻", "note": "[Fe(H₂O)₆]³⁺ + C₇H₃NO₄²⁻ ⇌ [Fe(C₇H₃NO₄)(H₂O)₃]⁺ + 3 H₂O. Its record lists a doubt.", "ωB97M-V": 32.7, "PBE0-D3(BJ)": 34.7, "r²SCAN-D4": 35.3, "LC-ωPBE-D3(BJ)": 35.2}, {"member": "iminodiacetate, as C₄H₅NO₄²⁻", "note": "[Fe(H₂O)₆]³⁺ + C₄H₅NO₄²⁻ ⇌ [Fe(C₄H₅NO₄)(H₂O)₃]⁺ + 3 H₂O. Its record lists a doubt.", "ωB97M-V": 35.1, "PBE0-D3(BJ)": 36.9, "r²SCAN-D4": 37.2, "LC-ωPBE-D3(BJ)": 37.8}, {"member": "maleate, as C₄H₂O₄²⁻", "note": "[Fe(H₂O)₆]³⁺ + C₄H₂O₄²⁻ ⇌ [Fe(C₄H₂O₄)(H₂O)₄]⁺ + 2 H₂O.", "ωB97M-V": 24.5, "PBE0-D3(BJ)": 25.6, "r²SCAN-D4": 26.5, "LC-ωPBE-D3(BJ)": 25.1}, {"member": "malonate, as C₃H₂O₄²⁻", "note": "[Fe(H₂O)₆]³⁺ + C₃H₂O₄²⁻ ⇌ [Fe(C₃H₂O₄)(H₂O)₄]⁺ + 2 H₂O.", "ωB97M-V": 27.9, "PBE0-D3(BJ)": 29.0, "r²SCAN-D4": 30.2, "LC-ωPBE-D3(BJ)": 28.6}, {"member": "oxalate, as C₂O₄²⁻", "note": "[Fe(H₂O)₆]³⁺ + C₂O₄²⁻ ⇌ [Fe(C₂O₄)(H₂O)₄]⁺ + 2 H₂O.", "ωB97M-V": 26.3, "PBE0-D3(BJ)": 26.9, "r²SCAN-D4": 28.5, "LC-ωPBE-D3(BJ)": 26.8}, {"member": "phthalate, as C₈H₄O₄²⁻", "note": "[Fe(H₂O)₆]³⁺ + C₈H₄O₄²⁻ ⇌ [Fe(C₈H₄O₄)(H₂O)₄]⁺ + 2 H₂O.", "ωB97M-V": 24.6, "PBE0-D3(BJ)": 25.9, "r²SCAN-D4": 26.8, "LC-ωPBE-D3(BJ)": 25.5}, {"member": "pyrophosphate, as H₂P₂O₇²⁻", "note": "[Fe(H₂O)₆]³⁺ + H₂P₂O₇²⁻ ⇌ [Fe(H₂P₂O₇)(H₂O)₄]⁺ + 2 H₂O.", "ωB97M-V": 23.6, "PBE0-D3(BJ)": 24.7, "r²SCAN-D4": 25.2, "LC-ωPBE-D3(BJ)": 24.4}, {"member": "salicylate, as C₇H₄O₃²⁻", "note": "[Fe(H₂O)₆]³⁺ + C₇H₄O₃²⁻ ⇌ [Fe(C₇H₄O₃)(H₂O)₄]⁺ + 2 H₂O.", "ωB97M-V": 38.7, "PBE0-D3(BJ)": 40.5, "r²SCAN-D4": 42.4, "LC-ωPBE-D3(BJ)": 39.7}, {"member": "succinate, as C₄H₄O₄²⁻", "note": "[Fe(H₂O)₆]³⁺ + C₄H₄O₄²⁻ ⇌ [Fe(C₄H₅O₄)(OH)(H₂O)₄]⁺ + H₂O.", "ωB97M-V": 27.3, "PBE0-D3(BJ)": 28.1, "r²SCAN-D4": 30.2, "LC-ωPBE-D3(BJ)": 27.6}, {"member": "sulfite, as SO₃²⁻", "note": "[Fe(H₂O)₆]³⁺ + SO₃²⁻ ⇌ [Fe(SO₃)(H₂O)₅]⁺ + H₂O.", "ωB97M-V": 28.9, "PBE0-D3(BJ)": 30.8, "r²SCAN-D4": 33.2, "LC-ωPBE-D3(BJ)": 29.5}, {"member": "thioglycolate, as C₂H₂O₂S²⁻", "note": "[Fe(H₂O)₆]³⁺ + C₂H₂O₂S²⁻ ⇌ [Fe(C₂H₂O₂S)(H₂O)₄]⁺ + 2 H₂O.", "ωB97M-V": 40.7, "PBE0-D3(BJ)": 44.1, "r²SCAN-D4": 45.6, "LC-ωPBE-D3(BJ)": 44.7}, {"member": "thiosulfate, as S₂O₃²⁻", "note": "[Fe(H₂O)₆]³⁺ + S₂O₃²⁻ ⇌ [Fe(S₂O₃)(H₂O)₅]⁺ + H₂O.", "ωB97M-V": 18.4, "PBE0-D3(BJ)": 22.7, "r²SCAN-D4": 24.6, "LC-ωPBE-D3(BJ)": 20.5}], "agreement": {"margin": 0.5, "all methods": {"on_each_member's_sign": {"agree": 20, "disagree": 0}, "on_each_pair's_order": {"agree": 175, "disagree": 2, "too_close_to_tell": 13}}, "PBE0-D3(BJ) against ωB97M-V": {"on_each_member's_sign": {"agree": 20, "disagree": 0}, "on_each_pair's_order": {"agree": 180, "disagree": 0, "too_close_to_tell": 10}, "mean_difference": 1.71, "mean_absolute_difference_as_percent_of_the_mean_size": 5.6, "mean_absolute_difference_in_changes_between_members_as_percent_of_their_mean_size": 13.2}, "r²SCAN-D4 against ωB97M-V": {"on_each_member's_sign": {"agree": 20, "disagree": 0}, "on_each_pair's_order": {"agree": 177, "disagree": 0, "too_close_to_tell": 13}, "mean_difference": 2.82, "mean_absolute_difference_as_percent_of_the_mean_size": 9.4, "mean_absolute_difference_in_changes_between_members_as_percent_of_their_mean_size": 16.6}, "LC-ωPBE-D3(BJ) against ωB97M-V": {"on_each_member's_sign": {"agree": 20, "disagree": 0}, "on_each_pair's_order": {"agree": 180, "disagree": 1, "too_close_to_tell": 9}, "mean_difference": 1.66, "mean_absolute_difference_as_percent_of_the_mean_size": 5.3, "mean_absolute_difference_in_changes_between_members_as_percent_of_their_mean_size": 15.6}}}, {"quantity": "the product's shortest bond from the centre to that ligand, in Å", "methods_and_checks": ["B3LYP-D4 in C-PCM water, with no outer waters. Each species' form was chosen by ωB97M-V, allowing for outer waters, and so needn't be its lowest without them, or in another method."], "members": [{"member": "1-hydroxyethane-1,1-diphosphonate, as C₂H₆O₇P₂²⁻", "note": "In [Fe(C₂H₇O₇P₂)(OH)(H₂O)₄]⁺.", "B3LYP-D4": 1.91}, {"member": "L-aspartate, as C₄H₅NO₄²⁻", "note": "In [Fe(C₄H₅NO₄)(H₂O)₃]⁺.", "B3LYP-D4": 1.928}, {"member": "L-cysteinate, as C₃H₅NO₂S²⁻", "note": "In [Fe(C₃H₅NO₂S)(H₂O)₃]⁺.", "B3LYP-D4": 2.053}, {"member": "L-glutamate, as C₅H₇NO₄²⁻", "note": "In [Fe(C₅H₈NO₄)(OH)(H₂O)₃]⁺.", "B3LYP-D4": 2.016}, {"member": "L-malate, as C₄H₄O₅²⁻", "note": "In [Fe(C₄H₄O₅)(H₂O)₄]⁺.", "B3LYP-D4": 1.857}, {"member": "L-tartrate, as C₄H₄O₆²⁻", "note": "In [Fe(C₄H₄O₆)(H₂O)₄]⁺.", "B3LYP-D4": 1.853}, {"member": "carbonate, as CO₃²⁻", "note": "In [Fe(HCO₃)(OH)(H₂O)₄]⁺.", "B3LYP-D4": 1.981}, {"member": "catecholate, as C₆H₄O₂²⁻", "note": "In [Fe(C₆H₄O₂)(H₂O)₄]⁺. For [Fe(C₆H₄O₂)(H₂O)₄]⁺: Its C₆H₄O₂ has a spin population of 1.0 in ωB97M-V, and so is largely a radical. The centre's oxidation state is only formal.", "B3LYP-D4": 2.036}, {"member": "dipicolinate, as C₇H₃NO₄²⁻", "note": "In [Fe(C₇H₃NO₄)(H₂O)₃]⁺.", "B3LYP-D4": 1.999}, {"member": "iminodiacetate, as C₄H₅NO₄²⁻", "note": "In [Fe(C₄H₅NO₄)(H₂O)₃]⁺.", "B3LYP-D4": 1.955}, {"member": "maleate, as C₄H₂O₄²⁻", "note": "In [Fe(C₄H₂O₄)(H₂O)₄]⁺.", "B3LYP-D4": 1.906}, {"member": "malonate, as C₃H₂O₄²⁻", "note": "In [Fe(C₃H₂O₄)(H₂O)₄]⁺.", "B3LYP-D4": 1.919}, {"member": "oxalate, as C₂O₄²⁻", "note": "In [Fe(C₂O₄)(H₂O)₄]⁺.", "B3LYP-D4": 1.952}, {"member": "phthalate, as C₈H₄O₄²⁻", "note": "In [Fe(C₈H₄O₄)(H₂O)₄]⁺.", "B3LYP-D4": 1.904}, {"member": "pyrophosphate, as H₂P₂O₇²⁻", "note": "In [Fe(H₂P₂O₇)(H₂O)₄]⁺.", "B3LYP-D4": 1.956}, {"member": "salicylate, as C₇H₄O₃²⁻", "note": "In [Fe(C₇H₄O₃)(H₂O)₄]⁺.", "B3LYP-D4": 1.871}, {"member": "succinate, as C₄H₄O₄²⁻", "note": "In [Fe(C₄H₅O₄)(OH)(H₂O)₄]⁺.", "B3LYP-D4": 1.965}, {"member": "sulfite, as SO₃²⁻", "note": "In [Fe(SO₃)(H₂O)₅]⁺.", "B3LYP-D4": 1.865}, {"member": "thioglycolate, as C₂H₂O₂S²⁻", "note": "In [Fe(C₂H₂O₂S)(H₂O)₄]⁺.", "B3LYP-D4": 1.981}, {"member": "thiosulfate, as S₂O₃²⁻", "note": "In [Fe(S₂O₃)(H₂O)₅]⁺.", "B3LYP-D4": 2.325}]}]}